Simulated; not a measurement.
{"formula": "PbSnIBr3", "space_group": "Cmcm", "property": "spin–orbit splittings at the band edges", "method": {"name": "r²SCAN with spin–orbit coupling", "program": "dft", "known_error": "In our tests on 11 semiconductors with no atom heavier than tellurium, r²SCAN's split-off energies were typically 5% under the measured ones (in Carrier and Wei, arXiv:cond-mat/0403409), while its gaps are usually too narrow, and its spin splittings have had only one test against measurement (Sakano et al., arXiv:1205.3005)."}, "notes": ["The bands, and so the gap, were made self-consistent with spin–orbit coupling, with no atom moved.", "The crystal has an inversion, which with time reversal keeps every level twofold, so no band's spins are split.", "Coordinates of k are in the reciprocal axes of the conventional cell.", "The remaining notes are on the crystal's structure and ground state.", "Without spin–orbit coupling, the gap in r²SCAN+rVV10 of a compound of Pb, Bi or Po can be far wider than the real one, as it is in PbTe and Bi₂Te₃.", "With spin–orbit coupling a gap in r²SCAN+rVV10 is usually too narrow, so it needn't be nearer the real one than the gap without."], "structure": {"cell": {"a": 4.358, "b": 16.832, "c": 12.41}, "sites": [["Pb", "4a", 0, 0, 0], ["Sn", "4c", 0, 0.3682, 0.25], ["I", "4c", 0, 0.7455, 0.25], ["Br", "4c", 0, 1.0123, 0.25], ["Br", "8f", 0, 0.3758, 0.0103]], "relaxed_in": "r²SCAN+rVV10", "starting_structure": "a calculated one from the Alexandria database"}, "values": {"r²SCAN_gap_without_the_coupling_eV": 1.96, "r²SCAN_gap_with_the_coupling_eV": 1.51, "valence_top_at": "near k = (0.06, 1, 0)", "conduction_bottom_at": "Γ", "valence_spin_splitting_meV": 0, "valence_spin_splitting_coefficient_α_eV_Å": 0, "conduction_spin_splitting_meV": 0, "conduction_spin_splitting_coefficient_α_eV_Å": 0}, "ground_state": {"method": "r²SCAN+rVV10", "program": "dft", "energy_above_hull_meV_per_atom": 76, "magnetic_order": "none"}, "notes_on_the_results": {"notes": ["Without the coupling, neither edge is a threefold level that lies clear of the other bands, so no split-off energy is given."]}, "run_times": {"this_property": ["r²SCAN single point, 2 runs (12 atoms): 14 s (24 k-points) and 25 s (96 k-points) on 4 vCPUs (Intel Xeon).", "r²SCAN single point with band energies (12 atoms, 24 k-points, bands at 48 k-points): 8 s on 16 vCPUs (Intel Xeon).", "r²SCAN single point with band energies, 2 runs (12 atoms, 24 k-points): 26 s (bands at 20 k-points) and 39 s (bands at 23 k-points) on 4 vCPUs (Intel Xeon).", "r²SCAN+SOC single point with band energies (12 atoms, 24 k-points, with a search for the band edges over many further k-points): 19 s on 16 vCPUs (Intel Xeon).", "Together these used 14 vCPU-minutes."]}}